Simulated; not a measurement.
{"material": "Zr5CuBi3", "space_group": "P6_3/mcm (193)", "method": "Plane-wave PAW DFT in our DFT code, on a perfect, fully ordered crystal, which may really be disordered, or stable only at another pressure or temperature. The main method, r²SCAN, relaxed it at 0 K within its space group, and searched its primitive cell for a lower electronic or magnetic state. Its Fermi surface is in r²SCAN, PBEsol, LAK (the meta-GGA of Lebeda, Aschebrock and Kümmel), HSE06 and r²SCAN with spin–orbit coupling, all from that structure and any moments, with no further search. Spin–orbit coupling is left out unless it's named. The interpolated bands were cut into sheets at a row of energies, for a thermal mean at 295 K, and Chambers's formula was summed over the electrons' semiclassical orbits on them, without magnetic breakdown. Except in any section on phonons, the scattering isn't calculated. Every state is assumed to have either the same mean free path λ or the same relaxation time, whose size then cancels from the weak-field Hall coefficient. In r²SCAN, PBEsol, LAK, HSE06 and r²SCAN with spin–orbit coupling the sheets are the program's coarser ones, since the run with the usual ones failed. The Hall tensors for assumed scattering in r²SCAN, PBEsol, LAK, HSE06 and r²SCAN with spin–orbit coupling, at 295 K, and any bands' parts of them, come instead from further runs, in which our own code summed the weak-field limit of Chambers's formula over the sheets' triangles, with no orbits. Those sheets were cut at the usual accuracy.", "definitions": "The Hall tensor R is that of E = (R B) × J, and is negative for electrons. Its mean is a third of its trace. The Hall density is 1/|eR|, from that mean, and counts the carriers only for a single round pocket. ρλ is the resistivity times an equal path, and its mean is that of the mean conductivity. The Hall mobility is the size of the mean R over the mean resistivity, so in an anisotropic metal it mixes directions. It's left out where the anisotropy is extreme, or puts it above the mobility for every choice of axes. The ballistic conductance is per area of the named plane. x lies along a, y in the plane of a and b, and z at right angles to both.", "tests": "Our tests, as shares of a Hall tensor's largest component (or of 0.5e-10 m³/C, if that is more), for assumed scattering: in the main method, finer meshes and sheets moved about 4,000 metals' tensors at 0 K by a median 0.3%, about one in 100 by over 10%, and the worst by 56%. Our own sum over the triangles stands in for the orbits where the usual sheets failed, where ρλ differs over tenfold between directions, or where the tensors at 0 and 295 K lie very far apart. In PBEsol, VASP with BoltzTraP2 repeated 131 cells of up to 8 atoms within a median 2.5% for equal paths and 5% for equal times, though a tenth were over about 20% off, and the worst 73%. The finer settings moved the mean transverse magnetoresistance at 100 T nm by a median 0.3% of itself and up to 20%, where it's over 0.001%. HSE06's k-mesh is twice as coarse as the others', and neither it nor the phonons' meshes were tested.", "lab_check": "Our Hall coefficients missed their lab check, which was fixed beforehand for equal paths. In 15 nonmagnetic compounds at room temperature, two of them silicides and none an aluminide, the main method's differed from the measured ones by a median 59%, with one sign wrong, and 5 of 14 elements' signs were wrong too. For equal times the compounds' differed by 57%, with no sign wrong. With the phonons' own scattering they differed by 39%, with no sign wrong, in the 14 that gave a value. Most of the measurements are of films or were read off figures, and three doubtful ones were left out. Other studies of three of our worst misses, which we looked for only afterwards, differ from those used by up to tenfold and lie nearer to ours, so these figures may overstate our errors up to twofold.", "series": ["Crystals in P6_3/mcm with 2 Cu, 4+6 Zr and 6 X in the primitive cell: Hall coefficients"], "doubts": ["Some of these results are doubtful; see the notes after them."], "with_the_phonons'_scattering": "Its phonons weren't calculated, so its stability is unchecked too.", "Hall_coefficient_at_295_K_for_assumed_scattering_1e-10_m3_C": {"r²SCAN": {"equal_mean_free_paths": {"field along a": 3.43, "field along c": -10.4, "mean": -1.16}, "equal_relaxation_times": {"field along a": 3.93, "field along c": -9.68, "mean": -0.607}}, "PBEsol": {"equal_mean_free_paths": {"field along a": 4.24, "field along c": -13.1, "mean": -1.55}, "equal_relaxation_times": {"field along a": 4.32, "field along c": -10.8, "mean": -0.705}}, "LAK": {"equal_mean_free_paths": {"field along a": 3.62, "field along c": -7.8, "mean": -0.185}, "equal_relaxation_times": {"field along a": 3.81, "field along c": -9.53, "mean": -0.637}}, "HSE06": {"equal_mean_free_paths": {"field along a": 3.65, "field along c": -9.14, "mean": -0.613}, "equal_relaxation_times": {"field along a": 3.87, "field along c": -9.31, "mean": -0.528}}, "r²SCAN with spin–orbit coupling": {"equal_mean_free_paths": {"field along a": 2.72, "field along c": -9.45, "mean": -1.34}, "equal_relaxation_times": {"field along a": 3.96, "field along c": -4.47, "mean": 1.15}}}, "its_mean_for_equal_paths": {"sign": "All 5 methods with a value have it negative, though they share that assumption.", "range_across_methods_1e-10_m3_C": 1.36, "as_percent_of_their_mean_size": 140.0, "equal_times_give_the_opposite_sign_in": ["r²SCAN with spin–orbit coupling"]}, "from_that_mean": {"r²SCAN": {"sign": "as of electrons", "Hall_density_1e22_per_cm3": 5.36, "Hall_density_per_atom": 1.17, "Hall_mobility_for_each_nm_of_path_cm2_V_s": 0.479}, "PBEsol": {"sign": "as of electrons", "Hall_density_1e22_per_cm3": 4.03, "Hall_density_per_atom": 0.882, "Hall_mobility_for_each_nm_of_path_cm2_V_s": 0.64}}, "by_band_in_r²SCAN_for_equal_paths": {"about": "The bands near the Fermi level, upwards in energy, but for those with next to no part. Two that a screw axis sticks together on a face of the zone count as one.", "bands": [{"percent_of_the_conductivity": 1.0, "part_of_the_mean_Hall_coefficient_1e-10_m3_C": 0.872}, {"percent_of_the_conductivity": 47.8, "part_of_the_mean_Hall_coefficient_1e-10_m3_C": 7.3}, {"percent_of_the_conductivity": 51.2, "part_of_the_mean_Hall_coefficient_1e-10_m3_C": -9.34}]}, "magnetoresistance": {"about": "The rise of the resistivity in a field, in % and to no finer than 0.001, for equal paths. It depends only on the field times the path. A mean is over fields and currents along x, y and z. These values have no lab check.", "transverse_mean": {"r²SCAN": {"100 T nm": 3.1, "1000 T nm": 59.0}, "PBEsol": {"100 T nm": 3.2, "1000 T nm": 58.0}, "LAK": {"100 T nm": 3.1, "1000 T nm": 60.0}, "HSE06": {"100 T nm": 3.1, "1000 T nm": 60.0}, "r²SCAN with spin–orbit coupling": {"100 T nm": 2.9, "1000 T nm": 56.0}}, "longitudinal_mean": {"r²SCAN": {"100 T nm": 1.5, "1000 T nm": 20.0}, "PBEsol": {"100 T nm": 1.5, "1000 T nm": 21.0}, "LAK": {"100 T nm": 1.5, "1000 T nm": 20.0}, "HSE06": {"100 T nm": 1.5, "1000 T nm": 21.0}, "r²SCAN with spin–orbit coupling": {"100 T nm": 1.2, "1000 T nm": 18.0}}, "in_r²SCAN_at_100_T_nm": {"field along x": {"current along x": 2.0, "current along y": 4.2, "current along z": 1.5}, "field along y": {"current along x": 4.2, "current along y": 2.1, "current along z": 1.5}, "field along z": {"current along x": 3.5, "current along y": 3.5, "current along z": 0.39}}}, "Fermi_surface": {"r²SCAN": {"rho_lambda_1e-16_ohm_m2": {"along a": 42.2, "along c": 13.2, "mean": 24.3}, "mean_speed_1e5_m_s": 3.97, "ballistic_conductance_1e15_S_m2": {"(0001)": 0.445, "(10-10)": 0.205, "(11-20)": 0.21, "(10-11)": 0.385}}, "PBEsol": {"rho_lambda_1e-16_ohm_m2": {"along a": 46.0, "along c": 12.4, "mean": 24.2}, "mean_speed_1e5_m_s": 3.69, "ballistic_conductance_1e15_S_m2": {"(0001)": 0.463, "(10-10)": 0.193, "(11-20)": 0.199, "(10-11)": 0.396}}, "LAK": {"rho_lambda_1e-16_ohm_m2": {"along a": 39.7, "along c": 13.7, "mean": 24.3}, "mean_speed_1e5_m_s": 4.1, "ballistic_conductance_1e15_S_m2": {"(0001)": 0.434, "(10-10)": 0.215, "(11-20)": 0.219, "(10-11)": 0.379}}, "HSE06": {"rho_lambda_1e-16_ohm_m2": {"along a": 40.3, "along c": 13.6, "mean": 24.4}, "mean_speed_1e5_m_s": 4.57, "ballistic_conductance_1e15_S_m2": {"(0001)": 0.436, "(10-10)": 0.214, "(11-20)": 0.218, "(10-11)": 0.379}}, "r²SCAN with spin–orbit coupling": {"rho_lambda_1e-16_ohm_m2": {"along a": 44.2, "along c": 13.3, "mean": 24.9}, "mean_speed_1e5_m_s": 3.81, "ballistic_conductance_1e15_S_m2": {"(0001)": 0.44, "(10-10)": 0.198, "(11-20)": 0.202, "(10-11)": 0.378}}}, "at_0_K": {"Hall_coefficient_1e-10_m3_C": {"r²SCAN": {"equal_mean_free_paths": {"field along a": 2.56, "field along c": -17.2, "mean": -4.01}, "equal_relaxation_times": {"field along a": 3.63, "field along c": -11.7, "mean": -1.49}}}, "largest_change_of_a_component_with_finer_meshes_and_sheets_in_r²SCAN": {"equal_mean_free_paths": {"1e-10_m3_C": 0.033, "percent_of_the_largest_component": 0.2}, "equal_relaxation_times": {"1e-10_m3_C": 0.027, "percent_of_the_largest_component": 0.2}}}, "copper_calculated_likewise": {"Hall_coefficient_at_295_K_1e-10_m3_C": {"with_the_phonons'_scattering": {"r²SCAN": -0.399, "PBEsol": -0.389, "RPBE": -0.477}, "equal_mean_free_paths": {"r²SCAN": -0.357, "PBEsol": -0.358, "LAK": -0.35, "HSE06": -0.375}, "equal_relaxation_times": {"r²SCAN": -0.452, "PBEsol": -0.453, "LAK": -0.444, "HSE06": -0.472}}, "transverse_magnetoresistance_at_100_T_nm_percent": {"r²SCAN": 0.027, "PBEsol": 0.027, "LAK": 0.027, "HSE06": 0.028}}, "structure_in_r²SCAN": {"conventional_cell": {"lengths_A": [8.7804, 8.7804, 5.9053], "angles_deg": [90.0, 90.0, 120.0]}, "primitive_vectors_A": [[8.7804, 0.0, 0.0], [-4.3902, 7.6041, 0.0], [0.0, 0.0, 5.9053]], "fractional_sites": [["Zr", 0.3333, 0.6667, 0.0], ["Zr", 0.6667, 0.3333, 0.5], ["Zr", 0.6667, 0.3333, 0.0], ["Zr", 0.3333, 0.6667, 0.5], ["Zr", 0.2582, 0.0, 0.25], ["Zr", 0.0, 0.2582, 0.25], ["Zr", 0.7418, 0.7418, 0.25], ["Zr", 0.7418, 0.0, 0.75], ["Zr", 0.0, 0.7418, 0.75], ["Zr", 0.2582, 0.2582, 0.75], ["Cu", 0.0, 0.0, 0.0], ["Cu", 0.0, 0.0, 0.5], ["Bi", 0.6137, 0.0, 0.25], ["Bi", 0.0, 0.6137, 0.25], ["Bi", 0.3863, 0.3863, 0.25], ["Bi", 0.3863, 0.0, 0.75], ["Bi", 0.0, 0.3863, 0.75], ["Bi", 0.6137, 0.6137, 0.75]]}, "notes_on_the_results": {"doubts": ["In HSE06 the program warned of a possible lower state, with a gap or unpaired spins, though true metals can get that warning too. None was searched for.", "In r²SCAN its bands' parts of the mean Hall coefficient for equal paths nearly cancel, so unequal scattering could change even its sign.", "In r²SCAN its ρλ differs 3.2-fold between directions, so a polycrystal's Hall coefficient can lie far from this mean."]}, "run_times": ["r²SCAN relaxation of the crystal, with a search for lower electronic states, in our DFT code (18 atoms): 205 s on 32 vCPUs (Intel Xeon).", "r²SCAN Fermi sheets at 295 K, with their orbits in a magnetic field, in our DFT code, in which at least one calculation stopped for want of memory: 110 s on 16 vCPUs (AMD EPYC).", "r²SCAN Fermi sheets at 295 K, with their orbits in a magnetic field, in our DFT code (18 atoms): 219 s on 16 vCPUs (Intel Xeon).", "r²SCAN Fermi sheets at 0 K, with their orbits in a magnetic field, in our DFT code, 2 runs (18 atoms): 39 to 63 s each on 16 vCPUs (AMD EPYC).", "PBEsol Fermi sheets at 295 K, with their orbits in a magnetic field, in our DFT code, in which at least one calculation stopped for want of memory: 79 s on 16 vCPUs (Intel Xeon).", "PBEsol Fermi sheets at 295 K, with their orbits in a magnetic field, in our DFT code (18 atoms): 99 s on 16 vCPUs (Intel Xeon).", "LAK Fermi sheets at 295 K, with their orbits in a magnetic field, in our DFT code, in which at least one calculation stopped for want of memory: 136 s on 16 vCPUs (Intel Xeon).", "LAK Fermi sheets at 295 K, with their orbits in a magnetic field, in our DFT code (18 atoms): 97 s on 16 vCPUs (Intel Xeon).", "HSE06 Fermi sheets at 295 K, with their orbits in a magnetic field, in our DFT code, in which at least one calculation stopped for want of memory: 282 s on 16 vCPUs (Intel Xeon).", "HSE06 Fermi sheets at 295 K, with their orbits in a magnetic field, in our DFT code (18 atoms): 130 s on 16 vCPUs (Intel Xeon).", "r²SCAN with spin–orbit coupling Fermi sheets at 295 K, with their orbits in a magnetic field, in our DFT code, in which at least one calculation stopped for want of memory: 461 s on 16 vCPUs (AMD EPYC).", "r²SCAN with spin–orbit coupling Fermi sheets at 295 K, with their orbits in a magnetic field, in our DFT code (18 atoms): 161 s on 16 vCPUs (Intel Xeon).", "r²SCAN Fermi sheets at 295 K, for the sum over their triangles, in our DFT code (18 atoms): 690 s on 16 vCPUs (Intel Xeon).", "PBEsol Fermi sheets at 295 K, for the sum over their triangles, in our DFT code (18 atoms): 279 s on 16 vCPUs (Intel Xeon).", "LAK Fermi sheets at 295 K, for the sum over their triangles, in our DFT code (18 atoms): 477 s on 16 vCPUs (Intel Xeon).", "HSE06 Fermi sheets at 295 K, for the sum over their triangles, in our DFT code (18 atoms): 586 s on 16 vCPUs (AMD EPYC).", "r²SCAN with spin–orbit coupling Fermi sheets at 295 K, for the sum over their triangles, in our DFT code, in which at least one calculation stopped for want of memory: 111 s on 16 vCPUs (AMD EPYC).", "r²SCAN with spin–orbit coupling Fermi sheets at 295 K, for the sum over their triangles, in our DFT code (18 atoms): 556 s on 32 vCPUs (AMD EPYC)."]}